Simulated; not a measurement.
{"formula": "Ca3Ag3Zn", "space_group": "C2/m", "property": "plasma frequency and Fermi velocity", "method": {"name": "r²SCAN", "program": "The DFT code and BoltzTraP2 26.3.1", "known_error": "In our tests on 28 metals, its plasma frequencies missed the measured ones by 13% in the median and were mostly too high, most of all in the magnets Fe and FeSn, at 1.7 and 2.6 times the measured."}, "notes": ["BoltzTraP2 interpolated the bands from 3727 irreducible k-points. The sums over the Fermi surface are at 300 K, without spin–orbit coupling. The plasma frequency is Drude's, unscreened. All electrons are taken to have one mean free path λ, which isn't calculated. Correlations that make electrons heavier are left out."], "structure": {"cell": {"a": 11.08, "b": 4.371, "c": 15.289, "beta": 109.4}, "sites": [["Ca", "4i", 0.032, 0, 0.3872], ["Ca", "4i", 0.1049, 0, 0.9214], ["Ca", "4i", 0.2482, 0, 0.2345], ["Ag", "4i", 0.3628, 0, 0.4586], ["Ag", "4i", 0.3901, 0, 0.9218], ["Ag", "4i", 0.4606, 0, 0.7622], ["Zn", "4i", 0.2605, 0, 0.6049]], "relaxed_in": "r²SCAN", "starting_structure": "a calculated one from the Alexandria database"}, "values": {"plasma_frequency_eV": 3.73, "rms_fermi_velocity_1e5_m_per_s": 5.31, "resistivity_times_mean_free_path_1e-16_ohm_m2": 20.3, "lowest_plasma_frequency_eV": 2.92, "highest_plasma_frequency_eV": 4.09, "resistivity_times_mean_free_path_along_best_axis_1e-16_ohm_m2": 17.0, "resistivity_times_mean_free_path_along_worst_axis_1e-16_ohm_m2": 29.1}, "ground_state": {"method": "r²SCAN", "program": "dft", "energy_above_hull_meV_per_atom": 9, "magnetic_order": "none"}, "notes_on_the_results": {"notes": ["The plasma frequency is 4.09 eV at 7° from the normal to the ab plane, 4.07 along b and 2.92 at 7° from a, with a root mean square of 3.73. On their own k-mesh, these sums have 0.47 states per eV and atom at the Fermi level.", "The resistivity times λ is 17.0 × 10⁻¹⁶ Ω m² along b, 18.2 at 4° from the normal to the ab plane and 29.1 at 4° from a, with a harmonic mean of 20.3."]}, "run_times": {"this_property": ["r²SCAN single point with band energies, 14 runs (14 atoms, 144 k-points): from 17 s (bands at 64 k-points) to 72 s (bands at 320 k-points) on 16 vCPUs (AMD EPYC), summing to 11 min.", "BoltzTraP2, band interpolation and Boltzmann transport, 4 runs (14 atoms, 9 bands): from 3 s (64 irreducible k-points) to 11 s (1,256 irreducible k-points) on 4 vCPUs (AMD EPYC), summing to 25 s.", "BoltzTraP2, band interpolation and Boltzmann transport (14 atoms, 9 bands, 3,727 irreducible k-points): 29 s on 32 vCPUs (AMD EPYC).", "Together these used 3.3 vCPU-hours."]}}